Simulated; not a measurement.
{"formula": "LaPdCuAl", "space_group": "R3m", "property": "electric field gradients and quadrupole couplings", "method": {"name": "r²SCAN", "program": "our DFT code", "known_error": "In our tests on 74 crystals, 83 quadrupole couplings of various elements lay typically 10% from the measured ones, and within 25% four times in five, though small ones can be far off."}, "notes": ["The gradients are for atoms at rest. Vzz is the tensor's principal value of largest size. A coupling is the size of eQVzz/h, for the isotope's tabulated quadrupole moment Q (Stone, IAEA, INDC(NDS)-0833, 2021).", "The gradient at Pd is what is left of large parts that cancel. In our repeats of gradients over 0.3 × 10²¹ V/m² that passed our other checks, our DFT code's and VASP's sizes differed by over a quarter at 3 of 36 sites of Pd and 12 of 55 of Pt."], "caution": "Some of these results are doubtful; see the notes after them.", "structure": {"cell": {"a": 4.363, "c": 14.98}, "sites": [["La", "3a", 0, 0, 0], ["Pd", "3a", 0, 0, 0.1994], ["Cu", "3a", 0, 0, 0.8004], ["Al", "3a", 0, 0, 0.4995]], "relaxed_in": "r²SCAN", "starting_structure": "a calculated one from the Alexandria database"}, "values": {"sites": {"La": {"Vzz_1e21_V_per_m2": -10.7, "asymmetry": 0.0, "isotope": "139La", "quadrupole_coupling_size_MHz": 53.3, "highest_NQR_line_MHz": 11.4}, "Pd": {"Vzz_1e21_V_per_m2": 13.4, "asymmetry": 0.0, "isotope": "105Pd", "quadrupole_coupling_size_MHz": 214, "highest_NQR_line_MHz": 64.3}, "Cu": {"Vzz_1e21_V_per_m2": 6.95, "asymmetry": 0.0, "Vzz_axis": "along c", "isotope": "63Cu", "quadrupole_coupling_size_MHz": 36.9, "highest_NQR_line_MHz": 18.5}, "Al": {"Vzz_1e21_V_per_m2": 3.3, "asymmetry": 0.0, "isotope": "27Al", "quadrupole_coupling_size_MHz": 11.7, "highest_NQR_line_MHz": 3.5}}}, "ground_state": {"method": "r²SCAN", "program": "our DFT code", "energy_above_hull_meV_per_atom": 37, "magnetic_order": "none"}, "notes_on_the_results": {"notes": ["By Löwdin's projections, Cu's d orbitals hold 9.71 electrons, and dxy + dx²−y² − (dxz + dyz)/2 − dz² is −0.02, with z along the axis of Vzz. These counts move charge from anions to cations, so they compare only between sites with like neighbours, and to about 0.03 electron. A positive imbalance makes Vzz more positive, but uneven p orbitals, which aren't counted, often outweigh it.", "At La, Pd and Al, a coarser mesh of k-points may change the gradient by up to a quarter, or by 0.04 × 10²¹ V/m² where it is small."]}, "run_times": {"this_property": ["Our DFT code, r²SCAN single point with electric field gradients, 2 runs (4 atoms): 13 s (5,400 k-points) and 36 s (16,000 k-points) on 16 vCPUs (AMD EPYC).", "Our DFT code, r²SCAN single point (4 atoms, 2,700 k-points): 35 s on 4 vCPUs (AMD EPYC).", "Together these used 15 vCPU-minutes."]}}